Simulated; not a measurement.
{"formula": "Mg3Ir2CuIn3", "space_group": "P-62m", "property": "orbital make-up of the electronic states", "method": {"name": "r²SCAN, with Löwdin's projections of the states", "program": "our DFT code", "known_error": "In our tests on 61 crystals, our DFT code and VASP agreed within 0.05 eV on a centre and 1 point on a share nine times in ten, but another choice of orbitals often changes a share by 10 to 60% of itself, and typically moves a centre by 0.1 eV, or by 0.3 for an early metal's d and 0.7 for a metal's p."}, "notes": ["Our DFT code projects the states on free atoms' orbitals, made orthogonal by Löwdin's method, and our own script averages over energy, so counts and shares are approximate.", "A shell's centre is the mean energy of the middle 80% of its filled states, over all its element's atoms, and its marks are the means around their 10% and 90% points. Its count includes its share of the bonds, so a formally empty shell has one too.", "Energies are from the Fermi level, and states are counted down to −12 eV, or −17 for In 5s and In 5p. A shell may have gaps between its marks, so its centre is a mean and needn't be a level. Weight in a distant band can pull a mark far out, and the centre too.", "Densities of states are of both spins, and are converged to about 5%, except beside narrow peaks and in dips. Those at the Fermi level are averaged over about 0.1 eV, so beside a steep edge they take in its tail.", "The rest of the states lies in shells that aren't named, such as most elements' outer s, or in no orbital, as between the atoms. Most metals' empty p shells aren't projected on, so their neighbours' counts and shares take in part of that weight.", "These states are calculated without spin–orbit coupling, which would split In 5p and Ir 5d."], "values": {"filled_shells": {"Ir 5d": {"electrons_per_atom": 8.4, "centre_eV": -2.2, "lower_mark_eV": -3.7, "upper_mark_eV": -0.9}, "Cu 3d": {"electrons_per_atom": 9.7, "centre_eV": -3.52, "lower_mark_eV": -4.3, "upper_mark_eV": -2.8}, "In 5s": {"electrons_per_atom": 1.3, "centre_eV": -6.0, "lower_mark_eV": -8.8, "upper_mark_eV": -1.5}, "In 5p": {"electrons_per_atom": 2.6, "centre_eV": -3.53, "lower_mark_eV": -7.0, "upper_mark_eV": -0.7}}, "states_at_the_fermi_level_per_eV_per_atom": 0.37, "mean_states_per_eV_per_atom_in_ranges_from_the_fermi_level": {"−1.5 to 0 eV": 0.56, "−0.3 to 0 eV": 0.33, "0 to 0.3 eV": 0.41, "0 to 1.5 eV": 0.32}, "shares_at_the_fermi_level_percent": {"In 5p": 35, "Ir 5d": 29, "In 5s": 6, "Cu 3d": 2, "the rest": 28}, "states_at_the_fermi_level_per_eV_per_atom_of_its_element": {"Ir 5d": 0.48, "Cu 3d": 0.057, "In 5s": 0.069, "In 5p": 0.4}}, "structure": {"cell": {"a": 7.646, "c": 3.141}, "sites": [["Mg", "3f", 0.3889, 0, 0], ["Ir", "2d", "1/3", "2/3", 0.5], ["Cu", "1a", 0, 0, 0], ["In", "3g", 0.7148, 0, 0.5]], "relaxed_in": "r²SCAN", "starting_structure": "a calculated one from the Alexandria database"}, "ground_state": {"method": "r²SCAN", "program": "our DFT code", "energy_above_hull_meV_per_atom": 76, "magnetic_order": "none"}, "notes_on_the_results": {"notes": ["Within 1.5 eV of the Fermi level the density of states, per eV and atom and averaged over about 0.1 eV, is highest (0.94) at −1.00 eV. Within 1.5 eV of the Fermi level it is lowest (0.22) at +1.30 eV."]}, "run_times": {"this_property": ["Our DFT code, r²SCAN single point with density of states (9 atoms, 396 k-points, 2,100-point k-mesh for the density of states): 23 s on 16 vCPUs (AMD EPYC)."]}}